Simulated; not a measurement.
{"property": "capture of carriers at a defect's level", "host": "Hf₀.₅Zr₀.₅O₂ in hafnia's polar orthorhombic form, with Hf and Zr in alternate (001) planes", "formula": "HfZrO4", "space_group": "Pc", "defect": "Sc on a site of Hf next to Ti on a site of Hf", "symbol": "Sc_Hf–Ti_Hf", "level": "(-2/-3)", "series": ["Capture at the levels of Sc_Hf–Ti_Hf in Hf₀.₅Zr₀.₅O₂ in hafnia's polar orthorhombic form, with Hf and Zr in alternate (001) planes", "Capture at the (-2/-3) level of Sc_Hf in Hf₀.₅Zr₀.₅O₂ in hafnia's polar orthorhombic form, with Hf and Zr in alternate (001) planes, alone and with a neighbouring defect", "Capture at the (-2/-3) level of Ti_Hf in Hf₀.₅Zr₀.₅O₂ in hafnia's polar orthorhombic form, with Hf and Zr in alternate (001) planes, alone and with a neighbouring defect"], "method": "Every value is calculated by DFT, and not measured, in our plane-wave PAW DFT code. Each is under its method's name: the screened hybrid HSE06; DD-r²SCAN, which is r²SCAN with a share of 1/ε∞ = 0.205 of unscreened exact exchange; the middle-range hybrid HISS; or plain r²SCAN, whose gap is too narrow. The cell has 144 sites, on r²SCAN's lattice, with one mean-value k-point and smooth cutoffs centred on 510 eV (HSE06 and HISS) and 540 eV (DD-r²SCAN and r²SCAN). Each charge's start came from a search of many sites, shapes and spins in r²SCAN and HSE06, on an earlier build. HSE06 relaxed those starts. To find two states that a downhill path joins, one charge's structure is then given the other charge and relaxed. Each method relaxed both states at those spins, and followed each along the line through the minima, with closed shells kept unpolarised. Lower electronic states were searched for at both minima's structures, and not at the other points. The points take a looser SCF tolerance than the default, which moved a test's energy by under 0.2 meV. Where the carrier leaves its orbital on the defect, the difference of the two curves is extended as a straight line. Levels have Kumagai and Oba's correction (Phys. Rev. B 89, 195205), and count from that method's own band edges. The ions beyond the cell are added, as a second vibration that a point charge displaces, to the relaxation energies, Huang–Rhys factors, light, barriers and cross-sections. Cross-sections follow Alkauskas, Yan and Van de Walle (Phys. Rev. B 90, 075202), on each method's anharmonic curves. All take HSE06's electron–phonon coupling with the bands within 26 meV of the edge, uncorrected for the cell's charge, and a point charge's Sommerfeld factor at HSE06's harmonic mean mass. That analysis is by our own code. There is no spin–orbit coupling, dispersion term, vibrational entropy or narrowing of the gap by vibrations.", "lab_check": {"result": "This kind missed most of the marks that were set before it was compared with measurements. Only its levels passed. The figures are HSE06's, mostly for Si, Ge and GaN, and no gate oxide or silicon nitride was checked.", "levels": "Passed in HSE06 and DD-r²SCAN, and missed in the other two. 55 of 57 were found, and missed by 0.13 eV on average (10% of the gap), and by up to 0.67. DD-r²SCAN's missed by 0.13, HISS's by 0.18 and r²SCAN's by 0.28. Differences within a host missed by 0.14 eV, which is 90% of their mean size, though those over 0.2 eV had the right sign in 93% of pairs. The only three in oxides (Ga₂O₃ and ZnO) were all about 0.4 eV too shallow (34 to 71% of their depth). HSE06's gaps of GaN and AlN are 8% too narrow, and the other hybrids' 5 to 16% too wide. Oxides' gaps may be further off.", "relaxation_energies": "Missed. 20 were too large by 0.17 eV on average (53% of the measured mean), as an offset and not a factor, and the other hybrids' were larger still. In GaN about 0.07 eV of that comes from how the measured ones are defined. Changes within a host were good to 28%, and those over 0.1 eV had the right sign in 96% of pairs. Ten phonon energies were 37% too low, largely as they leave out the ions beyond the cell.", "light": "Missed. All 16 energies were too low, by 0.45 eV on average (17%; DD-r²SCAN's missed by 12% and HISS's by 11%) and by up to 1.3 in ZnO, though changes over 0.2 eV within a host all had the right sign. Ten widths in GaN were within 11% on average, but their order was unreliable.", "cross_sections": "Missed badly. 30 of 44 got a value. The 16 that release under three times their relaxation energy were off by a median factor of 10, and by up to 10⁵. The other 14 were off by a median factor of about 6,000, and by up to 10¹⁰ or more, nearly all too low, as were all 7 at attractive centres.", "barriers": "Missed. The cross-sections' own had a value for only 11, which missed by 0.02 eV on average, or as much as their size. Of the 16 classical barriers on the curves, 8 were under 0.1 eV, and the rest were 0.12 to 2.3 eV. So a high barrier or a small cross-section here doesn't show that the real capture is slow."}, "known_error": "A random sample, of 69 levels of 25 defects, was repeated in HSE06 in a cell about twice as large, at one k-point. In gaps over 2 eV the levels moved by 0.3% of the gap on average, the relaxation energies by 1.5% of their mean and the barriers by 5% of theirs. In narrower gaps those were 1.3%, 7% and 27%, the last mostly in a few cases. Cross-sections typically moved under twofold, but at worst by over 10⁵ (in Ge). By the later, fuller set of those repeats, about one in nine distances between the minima, and one in seven Huang–Rhys factors, moved by 10% or more. Searching 26 crossings in all coordinates changed their barriers by about 20% of their mean, and lowered 5 by over 0.1 eV. In a small cell, VASP's HSE06 repeated 172 sums of the two relaxation energies to 0.3% of their mean in the wider gaps, and to 0.5% in the narrower. In one more it ended in another electronic state, and was 55% higher. A barrier that rests on an extended curve is rough. Searching 61 defects again, with three times the random moves, found a lower state at 7 of their 183 stable charges (4%).", "definitions": "Q is the mass-weighted distance along the straight line from the higher charge's minimum (x = 0) to the lower's (x = 1). A charge's relaxation energy is its energy at the other's structure above its own minimum. Its phonon energy is from the cell's curvature along Q about that minimum, and its Huang–Rhys factor counts the phonons in its relaxation. A barrier on the curves is the least classical energy at which the two states meet, with the carrier at its band's edge. Tunnelling or a crossing off the line can make a real activation energy far lower, and a repulsive centre's field adds to it. Marcus's is (released − λ)²/4λ, for the mean relaxation energy λ, where the two are within twofold. A capture is inverted if it releases more than the final charge's relaxation energy. Light's energies are vertical ones, between the level and that band's edge. They're given where they lie in the gap and both charges keep the carrier on the defect, and don't show that it glows. A width is at half height, for a Gaussian. It takes one vibration along the line for all those in the cell, and so is narrower than they would give wherever soft and stiff ones both take part. A cross-section is for direct capture by many phonons alone, into one final structure, and is the coefficient over √(3kT/m), with the density-of-states mass. It leaves out capture through excited or hydrogen-like states, other vibrations, Auger capture and light, so a real one can be far larger. The carrier is taken to be in its band, though many oxides trap holes by themselves. A host's atom between the sites, with an empty site beside it, has sometimes just swung aside by about 1 Å, with its bonds whole. A small v is a vacancy.", "notes_with_values_in_HSE06_unless_they_name_another_method": ["In this host HSE06 traps a hole with no defect, about 0.35 eV from its band's edge. So a defect binds one only by as much as its level is deeper than that."], "band_gap_eV": {"HSE06": 5.62, "DD-r²SCAN": 6.33, "HISS": 6.49, "r²SCAN": 4.47}, "level_above_valence_band_eV": {"HSE06": 5.24, "DD-r²SCAN": 5.53, "HISS": 5.81, "r²SCAN": 4.35}, "distance_between_the_minima_u½Å": {"HSE06": 1.46, "DD-r²SCAN": 1.48, "HISS": 1.52, "r²SCAN": 1.26}, "longest_move_of_an_atom_Å": {"HSE06": 0.15, "DD-r²SCAN": 0.15, "HISS": 0.15, "r²SCAN": 0.14}, "part_of_each_relaxation_energy_from_ions_beyond_the_cell_eV": 0.29, "states": [{"charge": -2, "net_spin_μB": 1, "structure_in_HSE06": "One Sc lies on a 7-fold site of Hf, with 7 O at 2.04 to 2.36 Å. One Ti lies on a 7-fold site of Hf, with 7 O at 2.02 to 2.48 Å. Those two atoms are 3.65 Å apart.", "relaxation_energy_eV": {"HSE06": 0.95, "DD-r²SCAN": 1.0, "HISS": 1.09, "r²SCAN": 0.73}, "phonon_energy_meV": {"HSE06": 53, "DD-r²SCAN": 54, "HISS": 56, "r²SCAN": 49}, "Huang_Rhys_factor": {"HSE06": 16.0, "DD-r²SCAN": 17.0, "HISS": 18.0, "r²SCAN": 12.0}}, {"charge": -3, "net_spin_μB": 2, "structure_in_HSE06": "One Sc lies on a 7-fold site of Hf, with 7 O at 2.01 to 2.37 Å. One Ti lies on a 7-fold site of Hf, with 7 O at 2.15 to 2.42 Å. Those two atoms are 3.72 Å apart.", "relaxation_is_a_rough_one_from_an_extended_curve_in": "r²SCAN", "relaxation_energy_eV": {"HSE06": 0.84, "DD-r²SCAN": 0.91, "HISS": 1.04, "r²SCAN": 0.59}, "phonon_energy_meV": {"HSE06": 48, "DD-r²SCAN": 49, "HISS": 51, "r²SCAN": 42}, "Huang_Rhys_factor": {"HSE06": 15.0, "DD-r²SCAN": 16.0, "HISS": 18.0, "r²SCAN": 11.0}}], "electron_capture": {"reaction": "Sc_Hf–Ti_Hf(-2) + e⁻ → Sc_Hf–Ti_Hf(-3)", "centre": "repulsive", "energy_released_eV": {"HSE06": 0.38, "DD-r²SCAN": 0.81, "HISS": 0.69, "r²SCAN": 0.11}, "barrier_on_the_curves_eV": {"HSE06": 0.07, "DD-r²SCAN": 0.0, "HISS": 0.03}, "Marcus's_barrier_eV": {"HSE06": 0.07, "DD-r²SCAN": 0.01, "HISS": 0.03, "r²SCAN": 0.11}, "absorbed_light_that_frees_the_carrier_eV": {"HSE06": 1.33, "DD-r²SCAN": 1.8, "HISS": 1.78, "r²SCAN": 0.84}, "direct_multiphonon_cross_section_at_300_K_cm²": {"HSE06": 3.4e-19, "DD-r²SCAN": 3.5e-18, "HISS": 1.3e-18, "r²SCAN": 6.6e-20}, "its_range_among_the_hybrids_in_decades": 1.0, "in_HSE06": {"coupling_eV_per_u½Å": 0.039, "coupling_taken_at": "Sc_Hf–Ti_Hf(-3)", "Sommerfeld_factor_at_300_K": 0.0004, "coefficient_at_300_K_cm³_per_s": 2.9e-12, "cross_section_cm²": {"150 K": 2.2e-20, "450 K": 1.4e-18}, "its_activation_energy_near_300_K_eV": 0.09}}, "hole_capture": {"reaction": "Sc_Hf–Ti_Hf(-3) + h⁺ → Sc_Hf–Ti_Hf(-2)", "centre": "attractive", "energy_released_eV": {"HSE06": 5.24, "DD-r²SCAN": 5.53, "HISS": 5.81, "r²SCAN": 4.35}, "barrier_on_the_curves_eV": {"HSE06": "over 2.5", "DD-r²SCAN": "over 2.5", "HISS": "over 2.5", "r²SCAN": "over 2.5"}, "Marcus's_barrier_eV": {"HSE06": "over 2.5", "DD-r²SCAN": "over 2.5", "HISS": "over 2.5", "r²SCAN": "over 2.5"}, "emitted_light_eV": {"HSE06": 4.29, "DD-r²SCAN": 4.53, "HISS": 4.72, "r²SCAN": 3.63}, "its_width_at_0_K_eV": {"HSE06": 0.56, "DD-r²SCAN": 0.58, "HISS": 0.6, "r²SCAN": 0.51}, "doubts_on_the_cross_section": "In HSE06 the capture releases over three times its relaxation energy, where one vibration gives far too little, and other routes usually take over. An attractive centre often captures much faster through its hydrogen-like states.", "direct_multiphonon_cross_section_at_300_K_cm²": {"HSE06": "under 1e-24", "DD-r²SCAN": "under 1e-24", "HISS": "under 1e-24", "r²SCAN": "under 1e-24"}, "in_HSE06": {"coupling_eV_per_u½Å": 0.0004, "coupling_taken_at": "Sc_Hf–Ti_Hf(-2)", "Sommerfeld_factor_at_300_K": 27.0}}, "agreement_between_methods": {"the_level_lies": {"in the gap's upper half": "HSE06, DD-r²SCAN, HISS and r²SCAN"}, "the_lower_barrier_on_the_curves_is": {"the electron's": "HSE06, DD-r²SCAN, HISS and r²SCAN"}, "the_electron's_capture_is": {"not inverted": "HSE06, DD-r²SCAN, HISS and r²SCAN"}, "the_hole's_capture_is": {"inverted": "HSE06, DD-r²SCAN, HISS and r²SCAN"}, "range_of_λ_among_the_hybrids_as_percent_of_its_mean": 18}, "atoms_in_HSE06": {"orbital_that_takes_the_carrier": "By Löwdin's projections at x = 0.5 and one k-point, which can make like atoms differ, it has 80% on Ti1 (mostly d), and 2% on the half of the atoms that is furthest from the defect.", "bonds_and_near_distances_that_change_most_Å_from_-2_to_-3": ["O1–Ti1 2.021 → 2.185", "O2–Ti1 2.080 → 2.203", "O5–Ti1 2.146 → 2.251", "Hf1–O5 2.222 → 2.131", "O3–Ti1 2.061 → 2.152", "Zr1–O1 2.145 → 2.072"], "columns": "atom | place at x = 0, in Å from the defect's middle | move to x = 1, in Å | moments at x = 0 and 1, in μB | Bader charges likewise", "nearest_atoms": ["Sc1 | 1.27 -1.31 -0.03 | 0.00 0.00 0.00 | 0.00 0.01 | 2.18 2.17", "Ti1 | -1.27 1.31 0.03 | -0.04 0.06 -0.03 | 0.88 1.58 | 2.10 1.67", "O1 | -0.84 0.38 1.77 | 0.03 -0.02 0.10 | 0.00 0.01 | -1.35 -1.36", "O2 | 0.34 0.31 -0.83 | 0.03 -0.05 -0.06 | 0.01 0.03 | -1.36 -1.37", "O3 | -2.28 -0.29 -0.78 | -0.03 -0.07 -0.02 | 0.02 0.03 | -1.37 -1.37", "O4 | -0.13 -2.34 1.22 | 0.00 -0.01 -0.01 | 0.00 0.00 | -1.38 -1.39", "O5 | -0.32 2.72 -1.29 | 0.10 0.11 -0.04 | 0.01 0.03 | -1.39 -1.41", "O6 | 1.81 -0.32 1.79 | 0.01 0.00 -0.01 | 0.00 0.00 | -1.36 -1.37", "O7 | -2.75 2.34 1.21 | -0.07 0.03 0.03 | 0.01 0.03 | -1.38 -1.38", "O8 | 3.02 -0.29 -0.81 | 0.03 -0.02 0.01 | 0.00 0.00 | -1.38 -1.38", "O9 | 2.34 -2.72 -1.33 | 0.00 0.00 0.00 | 0.00 0.00 | -1.40 -1.40", "O10 | -0.10 2.74 1.25 | 0.00 0.06 0.03 | 0.01 0.02 | -1.38 -1.39", "O11 | 2.54 -2.71 1.23 | 0.00 -0.01 0.00 | 0.00 0.00 | -1.38 -1.39", "O12 | -0.35 -2.40 -1.34 | -0.01 -0.02 -0.01 | 0.00 0.00 | -1.38 -1.38", "Zr1 | 0.93 1.35 2.49 | -0.03 0.00 -0.01 | 0.01 0.03 | 2.72 2.71", "Hf1 | 1.25 3.70 -0.05 | 0.01 -0.01 -0.01 | 0.00 0.02 | 2.77 2.76"]}, "curves_in_HSE06": {"columns": "x | Q in u½Å | the cell's energy in eV above its own minimum, of Sc_Hf–Ti_Hf(-2) | of Sc_Hf–Ti_Hf(-3). Brackets mark a point that the curve leaves out, as one charge's electrons are changing their state there or before it, and a dash one that wasn't obtained.", "points": ["-1.78 | -2.60 | 2.596 | –", "-1.33 | -1.95 | 1.414 | –", "-0.89 | -1.31 | 0.614 | –", "-0.45 | -0.66 | 0.149 | (0.802)", "0.00 | 0.00 | 0.000 | 0.552", "0.25 | 0.37 | 0.044 | 0.319", "0.50 | 0.73 | 0.171 | 0.143", "0.75 | 1.10 | 0.379 | 0.036", "1.00 | 1.46 | 0.662 | 0.000", "1.49 | 2.18 | 1.428 | 0.141", "2.02 | 2.95 | 2.530 | 0.598", "2.56 | 3.74 | 3.958 | 1.396", "3.14 | 4.59 | 5.775 | 2.594"]}, "host_crystal": {"primitive_cell_Å": ["0.0000 5.0511 0.0000", "-0.0077 0.0000 5.0781", "5.2654 0.0000 -0.0080"], "supercell_matrix": [[-2, 1, -1], [1, -2, -1], [-1, -2, 1]], "nearest_image_Å": 12.5, "means_over_directions_in_r²SCAN": {"optical_permittivity": 4.88, "static_permittivity": 23.6, "mean_longitudinal_optical_phonon_meV": 83}, "masses_of_one_band_and_valley_in_HSE06": {"electron": {"density_of_states": 1.8, "harmonic_mean": 1.8}, "hole": {"density_of_states": 2.5, "harmonic_mean": 1.7}}}, "notes_on_the_results": {"notes_with_values_in_HSE06_unless_they_name_another_method": ["In the search for starts this pair at -2 and -3 lay above its separated parts at every Fermi level, so there it isn't bound, and would last only while they can't move."]}, "run_times": ["HSE06 relaxation and search for lower electronic states in our DFT code, 3 runs (144 atoms): 43 to 57 s each on one H100.", "HSE06 in our DFT code: both charges' relaxations, the points of both curves, and the searches for lower electronic states (144 atoms): 368 s on one H100.", "HSE06 relaxation of the perfect supercell, and band edges in the primitive cell, in our DFT code (144 atoms): 24 s on one H200.", "HSE06 electron–phonon couplings with the band edges in our DFT code (144 atoms): 219 s on one H100.", "DD-r²SCAN in our DFT code: both charges' relaxations, the points of both curves, and the searches for lower electronic states (144 atoms): 394 s on one H100.", "DD-r²SCAN relaxation of the perfect supercell, and band edges in the primitive cell, in our DFT code (144 atoms): 24 s on one H200.", "HISS in our DFT code: both charges' relaxations, the points of both curves, and the searches for lower electronic states (144 atoms): 446 s on one H100.", "HISS relaxation of the perfect supercell, and band edges in the primitive cell, in our DFT code (144 atoms): 34 s on one H200.", "r²SCAN in our DFT code: both charges' relaxations, the points of both curves, and the searches for lower electronic states (144 atoms): 1,770 s on 32 vCPUs (AMD EPYC 9755).", "r²SCAN relaxation of the perfect supercell, and band edges in the primitive cell, in our DFT code (144 atoms): 17 s on 32 vCPUs (AMD EPYC)."]}